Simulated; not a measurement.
{"formula": "Cs2RbPuO5", "space_group": "Immm", "property": "band gap", "method": {"name": "HSE06, without phonons or spin–orbit coupling", "program": "dft", "known_error": "We have no test on such magnets, and in our tests on four magnetic dioxides of actinides HSE06 missed the measured gap by 0.3 eV on average."}, "notes": ["Whether the gap is direct is judged in the zone of the magnetic cell, which is twice as large as the crystal's primitive cell and folds its bands.", "Spin–orbit coupling, which is left out, splits a partly filled f shell, and may change this gap markedly.", "The remaining notes are on the crystal's structure and ground state.", "A partly filled 5f shell has several states in r²SCAN, and a calculation can end in one that is up to 0.1 eV per atom above the lowest, with another gap and another ranking of the magnetic orders.", "r²SCAN puts the filled 5f levels of plutonium too high and the empty ones too low, so the real gap may be much wider than r²SCAN's, as it was by 1.5 to 2 eV in our tests of three dioxides.", "r²SCAN can choose the wrong magnetic order, or give one to a crystal that really has none."], "caution": "The crystal's structure or ground state is in some doubt; see the notes after the results.", "structure": {"cell": {"a": 4.345, "b": 6.462, "c": 13.654}, "sites": [["Cs", "4i", 0, 0, 0.2751], ["Rb", "2b", 0, 0.5, 0.5], ["Pu", "2d", 0.5, 0, 0.5], ["O", "2c", 0.5, 0.5, 0], ["O", "8l", 0, 0.2895, 0.1006]], "relaxed_in": "r²SCAN", "starting_structure": "a calculated one from the Alexandria database"}, "values": {"band_gap_eV": 3.11, "gap_type": "indirect, but nearly direct", "least_direct_gap_eV": 3.12, "band_gap_with_spin_orbit_eV": null}, "ground_state": {"method": "r²SCAN", "program": "dft", "energy_above_hull_meV_per_atom": 0, "band_gap_eV": 1.86, "band_gap_with_spin_orbit_eV": 1.31, "magnetic_order": "antiferromagnetic"}, "notes_on_the_results": {"notes": ["HSE06 with spin–orbit coupling isn't set up here for magnets. The change that the coupling makes in r²SCAN would leave a gap of 2.56 eV, but what it does to this partly filled shell there needn't hold in HSE06.", "The remaining notes are on the crystal's structure and ground state.", "The ground state's moments on plutonium are the spins alone, without the orbital moments that spin–orbit coupling brings. The real moments on plutonium, and their order, may be quite different, or they may vanish."]}, "run_times": {"this_property": ["HSE06 single point with band energies, 2 runs (18 atoms, 3×3×3 k-mesh, bands at 6 k-points, spin-polarised): 5.6 to 7.6 min each on 16 vCPUs (AMD EPYC).", "PBEsol+U single point, 2 runs (18 atoms, 8 k-points, spin-polarised): 9 to 13 s each on 4 vCPUs (AMD EPYC).", "PBEsol+U search for the lowest filling of the orbitals (18 atoms, 8 k-points, spin-polarised, light settings): 8 s on 4 vCPUs (AMD EPYC).", "Together these used 3.6 vCPU-hours."]}}